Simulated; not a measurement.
{"material": "amorphous In₃₆Al₂₆Ga₂₄Sn₁₄ oxide", "nominal_atomic_percent": {"Al": 10.12, "Ga": 9.34, "In": 14.01, "O": 61.09, "Sn": 5.45}, "how_its_cells_were_made": "The learned potential PET-MAD-S 1.6 cooled 6 melts of about 102 atoms (starting temperature 3300 to 3500 K) at 72 to 78 K/ps, with its pressure corrected to DFT's, to 45% of their starting temperature, and then to 300 K in a few ps. VASP, in r²SCAN+rVV10 without spin, then relaxed each glass's atoms and volume at 0 K. Springs kept the hot anions from pairing. So fast a quench leaves more disorder than a real glass has, and the composition may really crystallise or unmix.", "cell": "Number 4 of 6. One cell's values scatter about the glass's.", "atoms_in_the_cell": {"Al": 10, "Ga": 10, "In": 14, "O": 61, "Sn": 5}, "structure": {"method": "A learned potential's quench, last relaxed in r²SCAN+rVV10 by our DFT code.", "cubic_cell_side_angstrom": 10.674, "positions_angstrom": {"Al": [[1.44, 10.34, 5.58], [8.13, 6.17, 5.94], [6.44, 9.96, 7.67], [4.68, 5.97, 5.71], [8.17, 9.14, 4.83], [2.41, 9.6, 2.18], [3.64, 3.6, 7.38], [1.72, 4.01, 0.13], [0.08, 8.0, 6.66], [5.45, 1.9, 7.51]], "Ga": [[3.37, 4.79, 3.48], [10.56, 7.94, 3.9], [2.65, 7.57, 4.06], [8.66, 8.33, 9.37], [3.51, 1.62, 4.78], [2.88, 9.09, 8.12], [6.37, 5.16, 7.83], [7.78, 3.37, 0.79], [0.78, 2.23, 8.31], [5.08, 5.35, 0.28]], "In": [[8.35, 2.46, 8.36], [9.54, 10.6, 7.19], [3.31, 1.05, 10.17], [5.14, 2.27, 2.37], [5.71, 8.26, 2.4], [8.94, 7.25, 1.46], [5.1, 7.94, 9.51], [10.36, 2.24, 5.28], [2.41, 6.85, 0.42], [6.94, 1.5, 4.93], [10.25, 4.56, 3.08], [8.72, 10.65, 2.12], [4.8, 9.51, 5.23], [0.35, 10.07, 10.3]], "O": [[9.96, 2.38, 3.25], [0.37, 4.15, 4.96], [3.38, 2.98, 3.27], [1.15, 3.64, 1.76], [0.26, 6.36, 7.54], [8.39, 5.14, 4.55], [7.07, 6.73, 2.19], [6.48, 8.69, 4.36], [0.74, 1.11, 6.75], [9.05, 8.71, 3.16], [6.84, 9.76, 1.48], [7.8, 9.58, 6.6], [10.03, 8.78, 8.23], [6.38, 6.27, 6.21], [9.14, 7.58, 5.59], [10.41, 9.64, 5.5], [2.03, 10.47, 9.1], [5.98, 5.95, 9.46], [4.79, 9.14, 7.62], [4.36, 2.65, 6.07], [3.29, 4.82, 0.23], [0.74, 5.35, 10.24], [8.89, 6.68, 10.1], [3.02, 5.13, 5.29], [5.83, 0.53, 6.45], [4.49, 5.12, 7.34], [9.93, 1.0, 8.99], [2.61, 6.26, 2.71], [3.18, 0.0, 5.69], [8.23, 0.17, 4.12], [5.03, 0.84, 3.9], [3.93, 7.57, 5.37], [6.74, 2.98, 3.53], [6.97, 8.97, 9.15], [8.61, 1.75, 6.33], [1.46, 9.08, 3.67], [1.63, 2.45, 9.97], [6.57, 3.29, 7.61], [4.08, 2.29, 8.55], [1.01, 7.03, 5.16], [10.17, 3.54, 7.93], [8.44, 3.87, 9.87], [1.92, 3.73, 7.45], [10.62, 0.45, 1.41], [9.26, 9.14, 0.29], [7.72, 1.53, 0.87], [1.55, 1.23, 4.31], [6.67, 0.86, 8.72], [3.83, 8.9, 2.99], [3.05, 7.57, 9.16], [8.3, 5.57, 7.61], [4.62, 9.94, 10.29], [2.6, 0.63, 1.65], [5.13, 5.39, 3.96], [5.03, 1.76, 0.43], [1.63, 8.72, 0.87], [1.65, 8.94, 6.8], [6.03, 4.16, 1.32], [10.53, 6.57, 2.59], [4.66, 7.11, 0.81], [8.57, 4.58, 1.89]], "Sn": [[1.3, 5.25, 6.26], [6.96, 4.97, 3.18], [9.79, 5.26, 8.99], [6.32, 0.26, 10.65], [1.06, 1.76, 2.41]]}}, "density": {"method": "The volume that VASP's r²SCAN+rVV10 gave after the learned potential's quench.", "known_error": "It was 4% from the measured density (root mean square) in 45 oxide glasses and dense films.", "g_per_cm3": 5.66}, "thermal_conductivity": {"method": "Calculated by the harmonic theory of Allen and Feldman, in r²SCAN+rVV10 without spin, by our plane-wave PAW DFT code. That relaxed the cell's atoms again at its volume, to 0.003 eV/Å, and found its force constants by perturbation theory, at 500 eV and Γ. They were interpolated to 4×4×4 wavevectors, with the long-ranged forces of the Born charges. A mode's diffusivity sums its couplings to the others by the heat flux, and we gave that sum's delta function a Gaussian's standard deviation of 1.2 meV, which is four spacings of the lower half of the modes. The modes have Bose–Einstein statistics, and the structure is frozen at every temperature. Anharmonicity, the long free paths of sound waves, any electrons' heat and a film's interfaces are left out.", "known_error": "It usually reads low, and it failed its check on films. For about 55 bulk oxide glasses at room temperature, it gave a median 0.8 of the measured value, and 0.65 to 1.1 for eight in ten. About a quarter of those were measured as diffusivities, which we multiplied by our own heat capacities. For 19 oxide and nitride films the median was 0.8 too, but that range was 0.5 to 1.6, and it predicted the changes between one laboratory's films no better than assuming none. In–Zn and In–Ga–Zn oxides read 0.45 to 0.75, and no oxide of Hf or Zr could be checked. Other temperatures are nearly unchecked, and the cold values can be much lower still, as Si₃N₄'s was at 100 K.", "at_300_k_w_per_m_k": 0.783, "along_x_y_and_z_at_300_k_w_per_m_k": [0.843, 0.776, 0.731], "by_temperature_w_per_m_k": {"100 K": 0.404, "150 K": 0.55, "200 K": 0.655, "250 K": 0.73, "300 K": 0.783, "400 K": 0.851, "500 K": 0.888, "600 K": 0.911}}, "dielectric_response": {"method": "Perturbation theory in r²SCAN+rVV10 by our DFT code, on a shifted 2×2×2 mesh, with the ions' part from the harmonic modes at Γ. One soft mode can dominate that part in a cell.", "known_error": "These weren't themselves checked against measurements. In 356 oxide cells both constants were a median 2% above those of a method in VASP, whose static constant erred by about 25% against measured oxides. That one was 1.6 to 1.8 times too high for five of nine films with much La or Zr, and only 0.4 to 0.6 of the four highest measured constants, those of Nb₂O₅, SrTa₂O₆, LaLuO₃ and a bismuth borate.", "electronic_dielectric_constant": 3.75, "static_dielectric_constant": 11.9, "mean_born_charges_e": {"Al": 2.86, "Ga": 2.95, "In": 3.25, "O": -2.02, "Sn": 3.94}}, "run_times": ["r²SCAN+rVV10 relaxation, perturbation theory with a field and Allen–Feldman sums in our DFT code (100 atoms): 522 s on 16 vCPUs (AMD EPYC)."]}